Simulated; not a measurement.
{"formula": "Bi2Te3", "space_group": "R-3m", "property": "relaxed structure and ground state", "method": {"name": "r²SCAN0", "program": "dft", "in_general": "The crystal is relaxed with density functional theory in a plane-wave PAW code, using r²SCAN0, a hybrid of r²SCAN with a quarter of exact exchange, with spin. DFT starts from a learned potential's guess (PET-MAD or PET-OMat) where that lies near the starting structure, and from the starting structure too where the guess goes far. A few collinear magnetic orders are tried wherever a moment survives, and the relaxation keeps the starting symmetry unless such an order lowers it. All this is at 0 K, for perfectly ordered crystals, without zero-point energy, spin–orbit coupling, a Hubbard U or long-range dispersion forces. Here r²SCAN relaxes each crystal first and searches its magnetic orders. r²SCAN0 then relaxes it again on a coarser k-mesh, and its energy is corrected to the usual mesh by the change that r²SCAN shows between the two. In HSE06, where we tested it, that leaves an error of about 2 meV per atom in an insulator, and up to 20 in a metal. Where both functionals give a crystal no moments and a gap of over 0.15 eV, and r²SCAN shows that the coarser mesh displaces its structure, that is corrected in the same way.", "caveats": ["Here k is in the reciprocal axes of the conventional cell. r²SCAN0 is meant for wide gaps. In our tests, those that it put under 5 eV were 0.8 eV too wide on average.", "Spin–orbit coupling, which is left out, may narrow this gap. In our tests on 266 insulators with bismuth, pooled over methods from PBE and r²SCAN to hybrids and G₀W₀, it took 0.45 eV off the gap in the median, and up to 1.7."]}, "values": {"volume_Å3_per_atom": 36.06, "density_g_per_cm3": 7.37, "formation_energy_eV_per_atom": -0.262, "band_gap_eV": 1.84, "least_direct_gap_eV": 1.84, "magnetic_order": "none"}, "structure": {"cell": {"a": 4.38, "c": 32.559}, "sites": [["Bi", "6c", 0, 0, 0.3961], ["Te", "3a", 0, 0, 0], ["Te", "6c", 0, 0, 0.2187]], "relaxed_in": "r²SCAN0", "starting_structure": "a measured one from the Crystallography Open Database", "before_relaxation": {"space_group": "R-3m", "cell": {"a": 4.395, "c": 30.44}, "sites": [["Bi", "6c", 0, 0, 0.4005], ["Te", "3a", 0, 0, 0], ["Te", "6c", 0, 0, 0.2097]]}}, "measured": ["Measured at an unlisted temperature: a = 4.395 Å and c = 30.440 Å (Feutelais et al., Materials Research Bulletin, 1993; COD 9012064). The relaxed volume is 6.2% larger. In the measured cell, the relaxed fractional coordinates put every atom within 0.28 Å of its measured place."], "notes_on_the_results": {"notes": ["Relaxed Bi₂Te₃: space group R-3m, 5 atoms in the primitive cell, 36.06 Å³ per atom, 7.37 g/cm³", "Neighbours: Bi has 6 Te (3 at 3.04 and 3 at 3.25 Å) [BiTe₆ octahedron, angles 85 to 92°]. Te1 has 6 Bi at 3.25 Å. Te2 has 3 Bi at 3.04 Å.", "The strongest bonds, judged by their lengths, form layers, and the shortest contact between those is Te–Te at 4.23 Å.", "DFT ends in this structure both from the starting structure and from a learned potential's guess. Those two relaxations were in r²SCAN, from whose result r²SCAN0 went on.", "Formation energy: −0.262 eV per atom, from rhombohedral Bi (space group R-3m) and trigonal Te (space group P3_121).", "Magnetism: no moments.", "r²SCAN had relaxed the crystal to 36.55 Å³ per atom.", "Band gap (r²SCAN0): 1.84 eV, direct, at Γ. The valence bands are as high at a point near k = (0, 0.13, 1.26), to within 0.01 eV. Spin–orbit coupling, which is left out, may narrow this gap. In our tests on 266 insulators with bismuth, pooled over methods from PBE and r²SCAN to hybrids and G₀W₀, it took 0.45 eV off the gap in the median, and up to 1.7. On this structure r²SCAN's gap is 0.98 eV, and direct. Here k is in the reciprocal axes of the conventional cell. r²SCAN0 is meant for wide gaps. In our tests, those that it put under 5 eV were 0.8 eV too wide on average."]}, "run_times": {"this_calculation": ["r²SCAN single point, 4 runs (5 atoms): from 3 s (50 k-points) to 12 s (50 k-points, spin-polarised) on 4 vCPUs (Intel Xeon), summing to 32 s.", "r²SCAN relaxation, 4 runs (5 atoms): from 12 s (50 k-points, 6 steps) to 49 s (121 k-points, 11 steps) on 4 vCPUs (Intel Xeon), summing to 2.6 min.", "r²SCAN0 relaxation (5 atoms, 50 k-points, 6 steps): 1.9 min on 16 vCPUs (Intel Xeon).", "r²SCAN single point with band energies, 3 runs (5 atoms, 144 k-points): from 4 s (bands at 12 k-points) to 9 s (bands at 94 k-points) on 4 vCPUs (Intel Xeon), summing to 19 s.", "r²SCAN0 single point (5 atoms, 100 k-points): 7.7 min on 16 vCPUs (Intel Xeon).", "r²SCAN0 single point with band energies (5 atoms, 100 k-points, bands at 6 k-points): 10 min on 16 vCPUs (Intel Xeon).", "Together these used 5.5 vCPU-hours."]}}